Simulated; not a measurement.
{"step": "SiHCl* → SiCl* + H*", "face": "Rh(211)", "about": "Part of a network of reactions for the thermal atomic layer deposition of Rh on itself. The slab was cut from the crystal at rev-vdW-DF2's lattice (a = 3.811 Å), and is 8.4 Å thick, with its lowest 50% of atoms held. It has (111) terraces three atoms wide, between (100) steps. In rev-vdW-DF2's tests of this slab with Cl, CO and an adatom, a finer k-mesh than the energies' moved an energy of adsorption by up to 0.02 eV (1.3%), a wider cell (where the site was the same) by 0.006 eV (0.4%), and more held layers by 0.03 eV (1.7%), where the percentages are of those energies' mean size. The clean slab has no moment in rev-vdW-DF2, but r²SCAN+rVV10 has a magnetic state that is 2 meV an atom lower, which isn't used.", "method": "Plane-wave PAW DFT in our DFT code. rev-vdW-DF2 made the structures and vibrations, from starts that learned potentials proposed, and r²SCAN+rVV10, optB88-vdW and RPBE are single points on those structures. optB88-vdW is close kin to rev-vdW-DF2, so their agreement shows little, and RPBE has no dispersion, so it binds large fragments too weakly. A star marks what is adsorbed. Each fragment is alone in its cell on a clean face, where a film that grows is crowded and rough. Energies are electronic, with no zero-point energy unless they say so. The slab is Rh72, with its lowest 36 atoms held, in a cell of 1.07 nm² by 25 Å, with a dipole correction. Its k-mesh is 2×2 shifted for structures and 3×3 for energies, which are extrapolated from a Gaussian smearing of 0.2 eV. Each energy had a search for lower electronic states. rev-vdW-DF2's also tested for a magnet, and the other methods have spin only where it found one. Wavenumbers are with the slab held still, so by the reduced mass the stretch of a bond to one of its atoms is too low, by up to about half where that atom is much the lighter. Reactants and products are each at their lowest found, and apart, from runs that aren't among those timed here. Atoms count as bonded within 1.22 times the sum of their covalent radii plus 0.1 Å, and hollows of different stacking aren't told apart.", "search": "The learned potential PET-MAD began 18 scans and 40 guesses with the bonds half made, and refined the lowest, which it also tried at 24 other places. Another learned potential climbed from 32 copies of the lowest tops. DFT tried 2 of the lowest paths, and a lower one may exist. Moves between sites and conformers are taken to be faster than the step. One calculator jumped between all these structures, which is the likely cause of any warning on its trajectory's energy.", "known_errors": ["Against 15 barriers of small molecules on Ru, Rh, Ir and NiAl, derived from measurements (three are those of functionals that match molecular beams, one of them RPBE), the mean absolute error was 0.41 eV (46% of the mean size) in rev-vdW-DF2, 0.50 (55%) in r²SCAN+rVV10, 0.35 (39%) in optB88-vdW and 0.16 (18%) in RPBE. On average rev-vdW-DF2 put the 7 from the gas 0.56 eV (77%) too low, the 5 splittings on the surface 0.29 eV (31%) too low and the 3 recombinations 0.28 eV (22%) too high. In rev-vdW-DF2, 29 differences between them of over 0.2 eV (0.87 on average) were 58% off, and 86% had the right sign. So rev-vdW-DF2 missed our pass mark (0.2 eV and 25%, with differences under 50% off and 85% right in sign). RPBE met it. Trends between faces are barely tested. No measured case had a halogen, a precursor or a large ligand, or was on Mo or a silicide.", "A random 162 steps were searched again on PET-MAD alone, about three times as hard and from another seed. In rev-vdW-DF2 its top was over 0.1 eV lower (about 14% of a typical barrier) in 24, and that much higher in 11. Only 10 of the lower ones were converged saddles that lead to the products, and those were at most 0.5 eV lower.", "As a test of the program alone, VASP made r²SCAN+rVV10 single points on the same structures for 1099 steps of smaller fragments without spin. Its barriers differed from our DFT code's by a mean 0.004 eV (0.6% of their mean size), and by at most 0.03."], "outcome": "The top is a saddle that was converged on DFT's forces, with a negative curvature along its mode. DFT relaxations from its two sides gave the structures before and after it. Those could stop at 0.05 eV/Å, so either may be a shelf and no true minimum.", "top_above_the_reactants_eV": {"rev-vdW-DF2": 0.1, "r²SCAN+rVV10": 0.07, "optB88-vdW": 0.11, "RPBE": 0.16, "range": "0.09 eV, 82% of their mean size (0.04 eV without RPBE)"}, "reaction_energy_eV": {"rev-vdW-DF2": -1.23, "r²SCAN+rVV10": -1.26, "optB88-vdW": -1.24, "RPBE": -1.25, "range": "0.03 eV, 2% of their mean size (0.03 eV without RPBE)", "signs": "agree"}, "rates": {"about": "By transition-state theory, at kT/h over the highest in free energy of the top and the two sides, with no tunnelling, diffusion or count of equivalent paths. Where two fragments meet, a constant is per site, and is to be multiplied by both coverages. The adsorbate's atoms vibrate harmonically on a rigid slab, with imaginary modes and those under 50 cm⁻¹ raised to that, which understates the entropy of what is loosely bound.", "°C": [200, 300, 400], "forward": {"rev-vdW-DF2_zero_point_change_to_the_top_eV": 0.01, "rev-vdW-DF2_prefactor_over_the_top_at_300_°C_per_s": "6.9e+12", "log10_rate_constant_per_s": {"rev-vdW-DF2": [11.6, 11.8, 12.0], "r²SCAN+rVV10": [12.0, 12.1, 12.3], "optB88-vdW": [11.4, 11.7, 11.9], "RPBE": [11.0, 11.3, 11.6], "range": [1.0, 0.8, 0.7], "range_without_RPBE": [0.6, 0.4, 0.4]}}, "backward": {"rev-vdW-DF2_zero_point_change_to_the_top_eV": 0.02, "rev-vdW-DF2_prefactor_over_the_top_at_300_°C_per_s": "4.9e+12", "log10_rate_constant_per_s": {"rev-vdW-DF2": [-1.8, 0.8, 2.6], "r²SCAN+rVV10": [-1.7, 0.9, 2.6], "optB88-vdW": [-2.0, 0.6, 2.4], "RPBE": [-2.6, 0.1, 2.0], "range": [0.9, 0.8, 0.6], "range_without_RPBE": [0.3, 0.3, 0.2]}}}, "in_rev-vdW-DF2": {"apart": {"SiHCl*": "Si to 4 Rh; H to 3 Rh", "H*": "H to 2 Rh", "SiCl*": "Si to 5 Rh"}, "along_the_path": {"before": {"eV_against_the_top_on_the_structures_mesh": -0.1, "parting_Si1–H2_Å": 1.77, "bonded": "Si to 4 Rh; H to 3 Rh"}, "top": {"eV_against_the_top_on_the_structures_mesh": 0.0, "parting_Si1–H2_Å": 2.02, "bonded": "Si to 4 Rh; H to 3 Rh"}, "after": {"eV_against_the_top_on_the_structures_mesh": -0.52, "parting_Si1–H2_Å": 2.96, "bonded": "Si to 5 Rh; H to 3 Rh"}}, "at_the_top": {"bonds_to_the_slab_Å": {"Si1–Rh(s)": [2.33, 2.33, 2.46, 2.46], "H2–Rh(s)": [1.67, 1.71, 1.71]}, "own_bonds_Å": {"Si1–Cl3": 2.08}, "bader_charge_e": 0.47, "bader_charges_e": {"Si1": 1.36, "H2": -0.17, "Cl3": -0.72}, "work_function_eV": {"clean": 5.15, "with_it": 5.28}, "d_band_centre_of_the_bonded_atoms_when_clean_eV": -1.76, "largest_move_of_a_slab_atom_Å": 0.28, "wavenumbers_cm-1": "520i 56 66 189 245 276 528 1327 1647", "structure_Å": "Si1 0.00 0.00 0.61; H2 0.85 1.04 -0.90; Cl3 0.77 0.94 2.30; Rh(s) -0.78 1.32 -1.32; Rh(s) 1.44 -0.50 -1.32; Rh(s) -2.20 -0.51 0.05; Rh(s) -0.06 -2.26 0.05; Rh(s) 1.89 2.31 -0.60"}}, "run_times": ["a search for a fragment's poses with the learned potential PET-MAD (75 atoms): 211 s on 16 vCPUs (AMD EPYC).", "a search for a step's saddles with the learned potential PET-MAD (75 atoms): 792 s on 16 vCPUs (AMD EPYC).", "rev-vdW-DF2 search for a saddle and its ends in our DFT code, with the learned potential PET-MAD choosing the steps, 2 runs (75 atoms): 198 to 677 s each on 16 vCPUs (AMD EPYC, Intel Xeon).", "rev-vdW-DF2 relaxation of a slab in our DFT code (72 atoms): 34 s on 16 vCPUs (AMD EPYC).", "rev-vdW-DF2 single point on a slab in our DFT code, with a search for lower electronic states, 3 runs (72 to 75 atoms): 25 to 364 s each on 16 vCPUs (AMD EPYC).", "r²SCAN+rVV10 single point on a slab in our DFT code, with a search for lower electronic states, 2 runs (72 to 75 atoms): 122 to 143 s each on 16 vCPUs (AMD EPYC).", "optB88-vdW single point on a slab in our DFT code, with a search for lower electronic states, 2 runs (72 to 75 atoms): 38 to 152 s each on 16 vCPUs (AMD EPYC, Intel Xeon).", "RPBE single point on a slab in our DFT code, with a search for lower electronic states, 2 runs (72 to 75 atoms): 29 to 56 s each on 16 vCPUs (AMD EPYC, Intel Xeon).", "searches for saddles and their ends with a learned potential, and not DFT (75 atoms): 32 s on one shared H100.", "rev-vdW-DF2 force constants of an adsorbate by finite differences in our DFT code (75 atoms): 945 s on 16 vCPUs (AMD EPYC)."]}